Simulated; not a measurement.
{"formula": "BiRhS", "space_group": "P2_13", "property": "doping limits", "method": {"name": "r²SCAN supercells of the charged native defects, at one k-point, corrected for their size, and set against HSE06's band edges", "program": "VASP 6.6.1, with our DFT code for the band edges and the permittivity, and pydefect 0.10.1 for the correction", "known_error": "Where two crystals' limits differed by 0.75 eV or more, the one with the lower value had reached the higher measured carrier density in 26 of 26 p-type pairs, mostly against three oxides, and 36 of 47 n-type ones, and in wide gaps the limits can be too hopeful by 0.7 eV or more."}, "notes": ["A limit is the Fermi level at which the first of these native defects costs nothing, and says nothing of whether a dopant dissolves or is shallow.", "The remaining notes are on the crystal's structure and ground state.", "Without spin–orbit coupling, the gap in r²SCAN of a compound of Pb, Bi or Po can be far wider than the real one, as it is in PbTe and Bi₂Te₃.", "With spin–orbit coupling a gap in r²SCAN is usually too narrow, so it needn't be nearer the real one than the gap without."], "values": {"host_band_gap_eV": 0.94, "p_type_limit_above_valence_band_eV": -0.64, "n_type_limit_below_conduction_band_eV": -0.49, "growth_for_these_limits": "the best for each doping"}, "structure": {"cell": {"a": 6.183}, "sites": [["Bi", "4a", 0.3723, 0.3723, 0.3723], ["Rh", "4a", 0.0205, 0.0205, 0.0205], ["S", "4a", 0.6185, 0.6185, 0.6185]], "relaxed_in": "r²SCAN", "starting_structure": "a calculated one from the Materials Project"}, "ground_state": {"method": "r²SCAN", "program": "our DFT code", "energy_above_hull_meV_per_atom": 0, "magnetic_order": "none"}, "notes_on_the_results": {"notes": ["The limits are from vacancies of Bi, Rh and S; interstitial Bi, Rh and S; the antisites Bi on Rh, Bi on S, Rh on Bi, Rh on S, S on Bi and S on Rh. Net charges are in brackets, with any spin. The elements' usual charges are no guide here, so each is taken with its electrons paired at growing charges of both signs, up to one that is too great for it, and beyond 4 only as far as its ions' full charges lead. Unpaired electrons are tried where one of those states has a level for them. A listed state needn't be the defect's stable one anywhere in the gap, and at a high charge may include carriers that the host traps beside it. A defect that rebuilds its bonds in a way that wasn't calculated may cost less, which would make a limit too hopeful. The supercell has 48 atoms, and its images lie 10.7 Å apart. There, at one mean-value k-point, away from Γ, VASP relaxed 151 defect structures with PBEsol, and then, with r²SCAN, each defect's best at each charge that it held. A relaxation stops, often at its first step in the second functional, once it is predicted to gain under 4 meV more in the first or 8 meV in the second, and that gain is counted. One that runs out of steps may have up to 50 meV left. The size correction (after Kumagai and Oba) uses a static permittivity of 32.", "Aligned by the mean electrostatic potential, HSE06's valence-band top lies 0.30 eV below r²SCAN's, and its conduction-band bottom 0.05 eV above r²SCAN's, whose gap is 0.60 eV with the supercell's settings. These values leave out spin–orbit coupling, which narrows the ground state's gap by 0.14 eV. The chemical potentials are bounded by the crystal's competing phases, calculated in our DFT code with r²SCAN at 0 K. Any lower form of its own formula is ignored.", "p-type limit: −0.64 eV, counted from the valence-band top into the gap, and so inside the band. Only with the Fermi level there would Bi on Rh (4+), Rh on S (5+) and S on Bi (+) cost nothing. This is in the growth that favours p-type doping most, with chemical potentials, counted from the elements at 0 K, of −0.29 eV for Bi, −0.24 eV for Rh and −0.96 eV for S.", "In that growth, with the Fermi level at the valence-band top, the formation energies, in the order in which the donors would pin it, are 2.56 eV for Bi on Rh (4+), 3.20 eV for Rh on S (5+), 0.64 eV for S on Bi (+), 3.24 eV for Bi on Rh (5+, spin 1/2), 3.35 eV for interstitial Bi (5+), 2.69 eV for S on Rh (4+, spin 1/2), 2.15 eV for interstitial Rh (3+), 3.07 eV for Rh on S (4+, spin 1/2), 2.42 eV for the Rh vacancy (3+), 2.43 eV for S on Rh (3+), 3.43 eV for interstitial Bi (4+, spin 1/2), 2.62 eV for the Bi vacancy (3+), 2.63 eV for Bi on Rh (3+, spin 1/2), 3.85 eV for interstitial S (4+), 3.02 eV for Rh on S (3+), 2.14 eV for the Bi vacancy (2+, spin 1/2), 2.17 eV for Bi on Rh (2+), 2.24 eV for S on Rh (2+, spin 1/2), 3.56 eV for interstitial S (3+, spin 1/2), 2.47 eV for the Rh vacancy (2+, spin 1/2), 2.49 eV for interstitial Rh (2+, spin 1/2), 4.35 eV for interstitial Bi (3+), 3.08 eV for interstitial S (2+), 2.12 eV for S on Rh (+), 2.31 eV for Rh on S (+, spin 1), 2.37 eV for the Bi vacancy (+), 2.46 eV for the Rh vacancy (+, spin 1), 2.81 eV for interstitial Rh (+), 2.81 eV for Bi on Rh (+, spin 1/2) and 4.50 eV for interstitial Bi (+). Where a defect costs more at a greater charge, by these energies it never takes that charge with the Fermi level in the gap. Bi on Rh (4+) has 3 S at 2.70 to 2.78 Å and 3 Bi at 2.98 to 3.11 Å, where Rh had 3 S at 2.47 Å and 3 Bi at 2.68 Å.", "n-type limit: −0.49 eV, counted from the conduction-band bottom into the gap, and so inside the band. Only with the Fermi level there would the Rh vacancy (3−) cost nothing. This is in the growth that favours n-type doping most, with chemical potentials, counted from the elements at 0 K, of −0.32 eV for Bi, −0.07 eV for Rh and −1.10 eV for S, in equilibrium with solid RhBi from the Materials Project and solid Rh₁₇S₁₅ from the Materials Project.", "In that growth, with the Fermi level at the conduction-band bottom, the formation energies, in the order in which the acceptors would pin it, are 1.47 eV for the Rh vacancy (3−), 1.69 eV for the Rh vacancy (2−, spin 1/2), 2.79 eV for the Bi vacancy (3−, spin 1), 1.08 eV for Bi on S (−), 2.59 eV for the Bi vacancy (2−, spin 3/2), 1.37 eV for Rh on S (−), 1.50 eV for S on Bi (−), 2.05 eV for the Rh vacancy (−), 2.68 eV for the Bi vacancy (−, spin 1) and 2.78 eV for interstitial Rh (−). Where a defect costs more at a greater charge, by these energies it never takes that charge with the Fermi level in the gap. Around the Rh vacancy (3−), its 3 nearest S (at first 2.47 Å away) move about 0.1 Å outwards, and its 3 nearest Bi (at first 2.68 Å away) move about 0.15 Å inwards.", "The S vacancy (2+), the S vacancy (+), Bi on S (+), Rh on Bi (2+), Rh on Bi (+), Rh on S (2+), S on Bi (3+) and S on Bi (2+) are left out, since each doesn't hold that charge here, and takes electrons from the valence band or from distant atoms. The Bi vacancy (5−), the Bi vacancy (4−), the S vacancy (2−), the S vacancy (−), interstitial Bi (−), interstitial Rh (3−), interstitial Rh (2−), interstitial S (2−), interstitial S (−), Bi on Rh (2−), Bi on Rh (−), Bi on S (3−), Bi on S (2−), Rh on Bi (2−), Rh on Bi (−), Rh on S (3−), Rh on S (2−), S on Bi (3−), S on Bi (2−) and S on Rh (−) are left out, since each doesn't hold that charge here, and gives electrons to the conduction band or to distant atoms. Whether a defect holds a charge was tested only in PBEsol or r²SCAN, so a state that is left out might be held with the Fermi level between r²SCAN's band edge and HSE06's. The p-type limit lies beyond r²SCAN's own band edge, so such a state could pin the Fermi level sooner. A hole or an electron in a wide orbital that is made of a band's own states is taken to move with that band's edge from r²SCAN to HSE06. The formation energies above include that change, which is 0.59 eV for the Bi vacancy (3+), 0.30 eV for the Rh vacancy (+, spin 1), 0.59 eV for the Rh vacancy (3+), 0.59 eV for the Rh vacancy (2+, spin 1/2), 0.59 eV for interstitial S (4+), 0.30 eV for interstitial S (3+, spin 1/2), 0.59 eV for Bi on Rh (4+), 0.59 eV for Bi on Rh (3+, spin 1/2), 0.30 eV for Bi on Rh (+, spin 1/2), 1.19 eV for Bi on Rh (5+, spin 1/2), 0.30 eV for Rh on S (+, spin 1), 1.19 eV for Rh on S (3+), 1.19 eV for Rh on S (5+), 1.19 eV for Rh on S (4+, spin 1/2), 0.59 eV for S on Rh (3+), 0.30 eV for S on Rh (2+, spin 1/2), 0.89 eV for S on Rh (4+, spin 1/2), 0.05 eV for the Bi vacancy (−, spin 1), 0.14 eV for the Bi vacancy (3−, spin 1), 0.09 eV for the Bi vacancy (2−, spin 3/2), 0.09 eV for interstitial Rh (−) and 0.09 eV for S on Bi (−)."]}, "run_times": {"this_property": ["Our DFT code, HSE06 single point with band energies (12 atoms, 54 k-points, bands at 4 k-points): 71 s on 16 vCPUs (AMD EPYC).", "Our DFT code, HSE06 single point (12 atoms, 54 k-points): 29 s on 16 vCPUs (AMD EPYC).", "Our DFT code, r²SCAN single point with band energies (12 atoms, 5×5×5 k-mesh, bands at 4 k-points): 12 s on 4 vCPUs (AMD EPYC).", "Our DFT code, r²SCAN DFPT Γ-point phonons, permittivity and Born charges with their ground state (12 atoms, 5×5×5 k-mesh, further k-points of its own for the field's response): 50 s on 16 vCPUs (AMD EPYC).", "pydefect, finite-size charge corrections, 204 runs: 1 to 3 s each on 4 vCPUs, summing to 6.8 min.", "Its runs, timed or not, include those on the perfect crystal, and any on an element, but not those behind its hull of competing phases."]}}